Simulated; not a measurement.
{"material": "amorphous SiO₂/largely crystalline HfO₂ with an oxide layer of 50% Be and 50% Ho, at 10.9×10¹⁴ cations/cm²", "family": "thinner and thicker dipole layers between amorphous silica and largely crystalline hafnia", "design": {"dopant": "Ho", "codopant": "Be", "share": 50, "cations": 12}, "added_cations_1e14_per_cm2": {"Be": 5.44, "Ho": 5.44}, "method": "Learned potentials made this structure. NEP89 quenched the two films, and PET-MAD relaxed them, and then, with every mass set to 25 u, melted the middle of the stack at 5000 K, held it at 3200 K for 4.5 ps, cooled it to 1400 K in 9 ps and then to 100 K, and relaxed it. r²SCAN in our DFT code at 500 eV (PAW, Γ point, dipole correction) then relaxed it for up to 12 steps, towards 0.12 eV/Å. Atoms tagged 0 stayed where the potentials put them, and those tagged 2 moved as one body. The undoped stacks' and crystalline oxides' values were calculated beforehand in our DFT code, with the same PAW files. A threshold shift is the vacuum step of a blank, which is the same stack with a layer of HfO₂, less this stack's. The learned potential is poor for open 4f shells, so it melted Y in place of Ho, and only the DFT relaxation tells the two apart. There Ho is trivalent, with its 4f electrons held in the core, so their levels are left out of the gap. The blank's layer has as many cations as this one. What HSE06 adds to the blank is taken from a blank with eight. No cell was tested for whether bonds still join the silica to the hafnia.", "check_against_measurements": "At this dose the method failed its check. With La, Al and Y, mean shifts from the blank were 0.37 V off, where predicting no shift gives 0.29, though the three came out in the measured order. From the stack with no layer, which wasn't the check's zero, they were 0.20 V off. The measured values were interpolated or scaled from other doses, and the other elements and quantities are unchecked at this one. No measured shift was compared for Be. No measured shift was compared for Ho.", "limits": "There is no silicon channel, gate metal or fixed charge, and the layer was put at the interface by hand. The potentials have no explicit long-range electrostatics. PET-MAD's energies favour large dipoles more than r²SCAN's do, so it probably exaggerates differences between layers. The slab's free faces can set its gap. The melt's height is fixed by an assumed volume for each oxide, which the added thickness mostly repeats.", "note": "This is one small glass. Its step scatters from glass to glass by 0.6 to 1.2 V, depending on the layer, so only the mean of many is a prediction. A state's shares are as our DFT code divides it among the atoms, and another division would give other shares.", "caution": "Some of these results are doubtful; see the notes after them.", "zero_of_the_shifts": "The blank only adds HfO₂ to HfO₂, which should shift nothing, yet its vacuum step lies 0.41 ± 0.05 V from that of the stack with no layer, for an unknown cause. So the zero of these shifts is unsure by about that much, and those from the blank were mostly more negative than the measured ones. This layer's mean shift is negative from the blank and positive from the stack with no layer, so the calculation doesn't show which way it moves a threshold.", "threshold_shift_of_all_cells_V": {"mean": -0.375, "standard_error": 0.075, "cells": 128, "mean_from_the_stack_with_no_layer": 0.035}, "r2SCAN": {"vacuum_step_hafnia_less_silica_eV": -1.285, "slab_gap_eV": 4.498, "highest_filled_state_shares": {"Si": 0.01, "O": 0.94, "Hf": 0.03, "Ho": 0.01, "Be": 0.01}, "lowest_empty_state_shares": {"Si": 0.0, "O": 0.4, "Hf": 0.59, "Ho": 0.0, "Be": 0.0}, "threshold_shift_V": -0.468, "largest_force_left_eV_per_angstrom": 0.061, "dopants": {"Be": {"effective_coordination_number": 3.38, "oxygen_bond_angstrom": 1.597, "share_of_its_oxygens_on_Si": 0.5, "share_of_its_oxygens_on_Hf": 0.44}, "Ho": {"effective_coordination_number": 5.6, "oxygen_bond_angstrom": 2.285, "share_of_its_oxygens_on_Si": 0.41, "share_of_its_oxygens_on_Hf": 0.66}}, "Si_O_Si_bridges": 41, "oxygens_on_one_Si": 15, "O_O_bonds": 0}, "structure_from_the_learned_potentials": {"cell_angstrom": [10.5, 10.5, 29.0], "elements": "Si O O O O O O O O O Si O Si O O Si Si Si O O O O Si O O O O O Si O O Si O O O Si Si O O O O O O O O Si O Si O O Si Si Si O Si Si Si Si O O Si O O Si O O O Si O O Si O O O Hf Hf Hf O O Hf Hf O O O O Hf O O O Hf O O Hf O O O Hf O O Hf Hf Hf O Hf O O O O Hf O Hf O O O Hf Hf O O O O Hf O Hf O Hf O O O O Hf O O O O O O O Hf O O O O Hf Hf O O Ho Be O O O O O Be O Be O O Ho Be Be Ho O Ho Be O O Ho O Ho O", "tags": "101111111000101100001001001001001111110001001000101111111000110011000111211211111111222211121212121221211221222221112122212122121222112111211222111111111111111111111111111", "positions_angstrom": [[0.167, 7.234, 12.989], [1.604, 3.578, 8.431], [9.072, 1.433, 9.623], [7.781, 5.696, 11.888], [9.693, 7.564, 11.752], [7.969, 9.683, 9.618], [6.989, 0.369, 11.875], [8.901, 7.905, 15.468], [5.381, 9.54, 10.377], [5.848, 6.997, 8.793], [1.526, 3.075, 6.898], [8.261, 9.441, 5.166], [9.59, 1.904, 11.105], [1.726, 1.472, 6.832], [1.64, 6.944, 12.299], [6.753, 1.917, 12.267], [8.939, 3.014, 5.813], [4.393, 4.19, 6.84], [9.164, 0.213, 7.289], [5.529, 4.785, 5.781], [4.167, 1.372, 9.875], [5.599, 0.946, 5.995], [9.341, 0.075, 5.672], [1.331, 0.791, 18.374], [7.541, 5.536, 7.351], [2.897, 3.779, 6.234], [6.694, 2.092, 13.898], [0.413, 10.182, 5.41], [8.28, 0.438, 8.61], [9.929, 6.023, 13.861], [4.138, 5.215, 8.072], [7.196, 8.347, 5.799], [3.35, 7.699, 8.097], [7.215, 8.226, 11.606], [2.861, 3.337, 10.824], [1.479, 3.727, 10.049], [2.199, 8.621, 8.806], [8.476, 0.854, 15.229], [1.435, 9.415, 7.65], [3.192, 10.084, 5.762], [8.231, 4.339, 5.109], [0.183, 3.035, 10.711], [5.116, 2.912, 7.535], [6.744, 0.899, 8.325], [8.348, 6.834, 9.573], [7.1, 5.345, 5.791], [7.702, 2.66, 6.836], [7.386, 6.855, 8.294], [2.834, 9.646, 9.888], [7.171, 6.848, 5.111], [1.96, 6.622, 10.73], [4.274, 6.604, 8.864], [3.861, 2.134, 11.272], [8.186, 2.657, 11.82], [4.26, 10.32, 9.551], [8.255, 7.036, 11.192], [6.912, 9.599, 10.849], [1.708, 10.411, 6.394], [7.702, 8.119, 7.328], [9.097, 1.572, 5.021], [9.134, 2.308, 15.485], [0.482, 8.469, 14.049], [4.488, 10.1, 7.991], [6.295, 1.896, 7.133], [1.262, 7.696, 9.722], [5.394, 2.601, 11.714], [5.653, 8.899, 5.816], [4.717, 10.113, 6.382], [10.487, 3.394, 6.323], [6.749, 8.699, 16.402], [7.915, 7.618, 16.834], [3.569, 6.517, 10.357], [4.753, 5.971, 23.979], [1.442, 7.857, 18.222], [5.272, 6.025, 18.626], [6.192, 9.474, 22.452], [2.45, 4.234, 19.873], [3.746, 5.794, 19.896], [3.158, 1.225, 12.389], [2.675, 0.762, 19.802], [2.692, 7.804, 19.799], [3.769, 2.639, 19.472], [1.26, 2.505, 20.319], [9.129, 4.136, 18.179], [2.311, 5.973, 23.928], [0.942, 2.474, 22.447], [10.004, 9.473, 23.979], [5.077, 0.724, 22.161], [6.436, 5.882, 20.365], [3.908, 1.005, 15.71], [9.117, 9.444, 20.071], [10.326, 7.724, 22.164], [10.43, 2.43, 18.592], [5.078, 7.722, 22.166], [9.101, 7.96, 18.021], [10.327, 4.224, 22.163], [0.06, 9.596, 18.458], [2.311, 2.474, 23.92], [6.801, 7.376, 18.319], [8.858, 4.222, 23.556], [6.195, 2.473, 22.457], [7.871, 4.224, 19.908], [10.004, 5.973, 23.979], [7.993, 7.758, 19.955], [4.61, 7.752, 15.211], [5.077, 4.222, 22.165], [2.353, 0.721, 21.965], [9.304, 0.726, 18.338], [0.943, 5.974, 22.453], [2.312, 9.477, 23.926], [3.605, 4.221, 23.553], [7.562, 2.476, 23.935], [7.605, 4.219, 21.972], [4.487, 5.182, 17.022], [5.452, 2.406, 18.291], [4.604, 5.769, 15.184], [7.605, 0.729, 21.972], [3.781, 9.602, 19.911], [7.604, 7.723, 21.971], [4.752, 9.472, 23.976], [3.605, 0.722, 23.551], [1.284, 9.478, 20.252], [6.192, 5.972, 22.455], [6.604, 4.236, 18.22], [3.606, 7.722, 23.554], [7.562, 9.477, 23.926], [6.459, 2.527, 20.254], [2.355, 4.225, 21.966], [6.569, 9.429, 20.269], [8.857, 7.723, 23.555], [10.006, 2.472, 23.976], [10.326, 0.723, 22.161], [8.968, 6.0, 20.02], [2.453, 2.232, 15.026], [4.753, 2.471, 23.979], [9.034, 2.498, 20.13], [6.639, 0.832, 18.328], [7.944, 0.712, 19.883], [7.562, 5.974, 23.928], [10.36, 2.408, 16.541], [4.114, 7.68, 18.256], [2.355, 7.723, 21.97], [0.942, 9.473, 22.451], [8.858, 0.723, 23.555], [0.374, 6.104, 16.238], [7.883, 3.366, 15.879], [1.254, 4.074, 15.582], [9.612, 6.469, 15.411], [2.707, 5.604, 14.876], [1.266, 5.97, 20.274], [0.37, 9.413, 16.425], [8.059, 5.965, 16.482], [2.76, 9.996, 15.072], [10.03, 8.896, 15.29], [10.278, 0.909, 12.143], [6.978, 0.764, 14.81], [6.085, 4.619, 14.441], [1.212, 5.266, 10.369], [5.437, 9.436, 18.367], [6.308, 3.214, 15.175], [7.933, 4.46, 17.101], [8.203, 4.484, 13.479], [4.054, 0.725, 17.705], [1.479, 0.714, 13.564], [5.653, 8.91, 15.346], [5.625, 10.467, 15.035], [1.374, 4.094, 18.142], [10.499, 6.008, 18.4], [9.897, 3.127, 14.264], [2.099, 8.012, 15.871], [5.31, 2.545, 16.215]]}, "structure_after_r2SCAN": {"cell_angstrom": [10.5, 10.5, 29.0], "elements": "Si O O O O O O O O O Si O Si O O Si Si Si O O O O Si O O O O O Si O O Si O O O Si Si O O O O O O O O Si O Si O O Si Si Si O Si Si Si Si O O Si O O Si O O O Si O O Si O O O Hf Hf Hf O O Hf Hf O O O O Hf O O O Hf O O Hf O O O Hf O O Hf Hf Hf O Hf O O O O Hf O Hf O O O Hf Hf O O O O Hf O Hf O Hf O O O O Hf O O O O O O O Hf O O O O Hf Hf O O Ho Be O O O O O Be O Be O O Ho Be Be Ho O Ho Be O O Ho O Ho O", "tags": "101111111000101100001001001001001111110001001000101111111000110011000111211211111111222211121212121221211221222221112122212122121222112111211222111111111111111111111111111", "positions_angstrom": [[0.298, 7.283, 12.849], [1.604, 3.578, 8.431], [9.13, 1.398, 9.606], [7.939, 5.685, 11.819], [9.777, 7.639, 11.662], [7.972, 9.66, 9.583], [7.052, 0.367, 11.804], [9.201, 7.944, 15.255], [5.392, 9.499, 10.386], [5.848, 6.997, 8.793], [1.526, 3.075, 6.898], [8.261, 9.441, 5.166], [9.719, 1.815, 11.078], [1.726, 1.472, 6.832], [1.758, 6.956, 12.197], [6.881, 1.926, 12.168], [8.939, 3.014, 5.813], [4.393, 4.19, 6.84], [9.164, 0.213, 7.289], [5.529, 4.785, 5.781], [4.233, 1.349, 9.852], [5.599, 0.946, 5.995], [9.341, 0.075, 5.672], [1.744, 0.769, 18.097], [7.541, 5.536, 7.351], [2.897, 3.779, 6.234], [6.863, 2.064, 13.791], [0.413, 10.182, 5.41], [8.28, 0.438, 8.61], [10.116, 6.032, 13.694], [4.138, 5.215, 8.072], [7.196, 8.347, 5.799], [3.379, 7.709, 8.053], [7.267, 8.208, 11.598], [2.997, 3.381, 10.758], [1.566, 3.699, 10.043], [2.22, 8.608, 8.775], [8.743, 0.836, 15.022], [1.435, 9.415, 7.65], [3.192, 10.084, 5.762], [8.231, 4.339, 5.109], [0.336, 2.929, 10.721], [5.116, 2.912, 7.535], [6.744, 0.899, 8.325], [8.384, 6.85, 9.537], [7.1, 5.345, 5.791], [7.702, 2.66, 6.836], [7.386, 6.855, 8.294], [2.85, 9.614, 9.882], [7.171, 6.848, 5.111], [2.009, 6.582, 10.647], [4.289, 6.61, 8.826], [3.987, 2.173, 11.217], [8.338, 2.63, 11.756], [4.279, 10.291, 9.556], [8.341, 7.056, 11.151], [6.935, 9.57, 10.824], [1.708, 10.411, 6.394], [7.702, 8.119, 7.328], [9.097, 1.572, 5.021], [9.453, 2.27, 15.252], [0.712, 8.526, 13.854], [4.488, 10.1, 7.991], [6.295, 1.896, 7.133], [1.288, 7.626, 9.631], [5.532, 2.637, 11.621], [5.653, 8.899, 5.816], [4.717, 10.113, 6.382], [10.487, 3.394, 6.323], [7.0, 8.588, 16.132], [8.244, 7.602, 16.599], [3.612, 6.501, 10.315], [5.239, 5.954, 23.698], [1.876, 7.855, 17.909], [5.684, 6.0, 18.36], [6.678, 9.458, 22.171], [2.865, 4.222, 19.584], [4.189, 5.739, 19.633], [3.297, 1.285, 12.351], [3.124, 0.742, 19.494], [3.121, 7.788, 19.518], [4.195, 2.651, 19.21], [1.702, 2.494, 20.031], [9.549, 4.142, 17.892], [2.797, 5.956, 23.647], [1.427, 2.457, 22.166], [10.49, 9.456, 23.698], [5.563, 0.707, 21.88], [6.895, 5.869, 20.088], [4.18, 1.005, 15.541], [9.564, 9.42, 19.82], [10.812, 7.707, 21.883], [10.85, 2.406, 18.328], [5.564, 7.705, 21.885], [9.492, 7.948, 17.76], [10.813, 4.207, 21.882], [0.475, 9.575, 18.207], [2.797, 2.457, 23.639], [7.227, 7.342, 18.057], [9.343, 4.205, 23.275], [6.68, 2.456, 22.176], [8.317, 4.225, 19.626], [10.49, 5.956, 23.698], [8.434, 7.737, 19.678], [4.784, 7.762, 14.967], [5.563, 4.205, 21.884], [2.839, 0.704, 21.684], [9.722, 0.704, 18.09], [1.428, 5.957, 22.172], [2.797, 9.46, 23.645], [4.091, 4.204, 23.272], [8.048, 2.459, 23.654], [8.091, 4.202, 21.691], [4.87, 5.228, 16.739], [5.874, 2.386, 18.066], [4.892, 5.769, 14.894], [8.091, 0.712, 21.691], [4.222, 9.581, 19.664], [8.09, 7.706, 21.69], [5.238, 9.455, 23.695], [4.091, 0.704, 23.27], [1.736, 9.449, 19.971], [6.677, 5.955, 22.174], [7.018, 4.223, 17.946], [4.092, 7.705, 23.273], [8.048, 9.46, 23.645], [6.912, 2.508, 19.983], [2.841, 4.208, 21.686], [7.016, 9.406, 19.979], [9.342, 7.706, 23.274], [10.491, 2.455, 23.695], [10.812, 0.706, 21.88], [9.429, 5.99, 19.747], [2.73, 2.246, 14.92], [5.238, 2.454, 23.698], [9.47, 2.492, 19.852], [7.055, 0.808, 18.052], [8.372, 0.688, 19.603], [8.048, 5.957, 23.647], [10.69, 2.349, 16.291], [4.565, 7.664, 18.051], [2.84, 7.706, 21.689], [1.428, 9.456, 22.17], [9.343, 0.706, 23.274], [0.746, 6.17, 15.964], [8.23, 3.36, 15.632], [1.56, 4.07, 15.37], [9.881, 6.469, 15.244], [3.03, 5.466, 14.582], [1.71, 5.971, 19.972], [0.694, 9.459, 16.179], [8.486, 5.948, 16.216], [3.014, 10.036, 14.882], [10.301, 8.951, 15.086], [10.395, 0.792, 12.09], [7.226, 0.74, 14.658], [6.413, 4.611, 14.246], [1.231, 5.222, 10.381], [5.84, 9.426, 18.117], [6.596, 3.212, 14.983], [8.328, 4.451, 16.844], [8.503, 4.459, 13.346], [4.433, 0.69, 17.537], [1.64, 0.769, 13.524], [5.879, 8.869, 15.12], [5.882, 10.431, 14.886], [1.769, 4.098, 17.836], [10.925, 6.008, 18.119], [10.243, 3.058, 14.023], [2.36, 8.018, 15.574], [5.625, 2.541, 16.034]]}, "notes_on_the_results": {"known_limit": "Where our DFT code holds a lanthanide's 4f shell in the core, it uses pslibrary's PAW files with an added f projector. That projector was set by agreement with VASP, so a repeat in VASP isn't wholly independent. "}, "run_times": ["melt and quench of 2 cells with the learned potential PET-MAD, 64 runs (171 atoms): 2,297 to 5,352 s each on 4 vCPUs (AMD EPYC, Intel Xeon).", "r²SCAN relaxation in our DFT code, 128 runs (171 atoms): 134 to 730 s each on 16 vCPUs (AMD EPYC, Intel Xeon).", "HSE06 single point in our DFT code, 4 runs (171 atoms): 404 to 484 s each on 16 vCPUs (AMD EPYC)."]}